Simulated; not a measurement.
{"formula": "K4Eu2UGe4O16", "space_group": "P-1", "property": "magnetic ordering temperature, exchange couplings and magnons", "method": {"name": "r²SCAN+U (U = 5.4 eV on Eu) linear response, with a classical Monte Carlo", "program": "The DFT code and UppASD 6.0.2", "known_error": "Our tests had too few crystals with such spins to give its error."}, "notes": ["These values belong to the calculated collinear order, which may well not be the real one, and another order would have others.", "The spins are turned slightly, with all the electrons free to relax, and the energy is mapped on E = −Σ J e·e over pairs of unit vectors, so a positive J favours parallel spins.", "The response is on a k-mesh of 60 points, with 282 empty bands and a smearing of 0.05 eV.", "The Curie–Weiss temperature is much rougher than an ordering temperature, and can have the wrong sign where couplings compete.", "With the same couplings, quantum spins S would have mean-field and Curie–Weiss temperatures (S + 1)/S times as large as these classical ones.", "The model leaves out the spins' dipolar energy, which matters where they order at a few kelvin.", "With a U the couplings and magnons may still be too strong. Classical spins order too low, which can hide that in the temperature.", "The values leave out spin–orbit coupling.", "The remaining notes are on the crystal's structure and ground state.", "r²SCAN puts Eu's filled 4f levels too high, which narrows the gap of a compound of divalent Eu or closes it, and its volume can be 5% too small. It also binds trivalent Eu too weakly, by about 0.6 eV for each Eu atom beyond its usual error, in our test against measurement.", "Beside the open 4f shell of trivalent Ce, Eu or Yb, the gap in r²SCAN usually opens at the 4f levels, and was 4 to 8 times too narrow in our tests on five oxides.", "r²SCAN can choose the wrong magnetic order, or give one to a crystal that really has none."], "caution": "Some of these results are doubtful; see the notes after them.", "structure": {"cell": {"a": 6.982, "b": 6.979, "c": 9.936, "alpha": 94.41, "beta": 98.78, "gamma": 110.88}, "sites": [["K", "2i", 0.3325, 0.6917, 0.0348], ["K", "2i", 0.4609, 0.7425, 0.3984], ["Eu", "2i", 0.0216, 0.7724, 0.5997], ["U", "1a", 0, 0, 0], ["Ge", "2i", 0.1245, 0.33, 0.7353], ["Ge", "2i", 0.4645, 0.2605, 0.2639], ["O", "2i", 0.0237, 0.5657, 0.3699], ["O", "2i", 0.0425, 0.2773, 0.8908], ["O", "2i", 0.0697, 0.8604, 0.8585], ["O", "2i", 0.1187, 0.1267, 0.6201], ["O", "2i", 0.3106, 0.3148, 0.3697], ["O", "2i", 0.3314, 0.1096, 0.1032], ["O", "2i", 0.3731, 0.8465, 0.649], ["O", "2i", 0.3928, 0.498, 0.7931]], "relaxed_in": "r²SCAN", "starting_structure": "a measured one from the Crystallography Open Database"}, "values": {"curie_temperature_K": null}, "ground_state": {"method": "r²SCAN", "program": "dft", "energy_above_hull_meV_per_atom": 0, "magnetic_order": "ferromagnetic", "kind_of_order_is_decided_in_this_method": false}, "notes_on_the_results": {"notes": ["None of the figures below is given as a value, since its Eu has the moment of the trivalent ion, whose real orbital moment cancels its spin, so that the real crystal may lack the model's spins on Eu.", "In this calculation it is an insulator. Its spins are Eu 6.00 μB, with what they induce around them.", "The chief couplings in meV, each with the first atom's number of such neighbours: Eu–Eu −0.17 (1 at 3.95 Å), −0.07 (1 at 4.04 Å), −0.02 (5 at 6.98 Å).", "All of one atom's couplings add up to: Eu −0.32 meV. The model fades them out between 7 and 14 Å, and each sum is of the faded ones, though the chief couplings are given whole.", "Cooled in UppASD, the model ends in a spiral with a period of about 7.7 Å, 0.27 meV per spin below this order. In that state the Eu–Eu pairs at 3.95 Å that are parallel in this order have a mean cosine of −0.96, and the Eu–Eu pairs at 4.04 Å that are parallel in this order have a mean cosine of −0.72.", "In a classical Monte Carlo (UppASD) the cooled state orders at 0.15 K, against 0.85 K in mean field. That state isn't the collinear order that was calculated. Couplings from small turns may not hold so far from the calculated order, so they suggest only that turning some spins would lower it. The Curie–Weiss temperature is −1.2 K.", "In our tests this response put near neighbours' couplings up to about 4 meV too far in favour of the order that it started from. With couplings as weak as these, that can decide whether the order is stable, and raise its temperature and its magnons' energies and speeds.", "The remaining notes are on the crystal's structure and ground state.", "Its Eu has a moment of about 6 μB, which marks it as trivalent, or nearly so. The real trivalent ion has no moment in its ground state, since its orbital moment, which is left out here, cancels its spin. r²SCAN also puts its one empty majority-spin 4f level at or just above the Fermi level, which closes any real gap or makes it far too narrow.", "The magnetic order is undecided, since the lowest states are too close to rank with confidence."]}, "run_times": {"this_property": ["r²SCAN+U single point (27 atoms, 48 k-points, spin-polarised, light settings): 1.9 min on 16 vCPUs (AMD EPYC).", "r²SCAN+U single point with exchange couplings (27 atoms, 60 k-points, spin-polarised): 12 min on 32 vCPUs (AMD EPYC).", "UppASD, classical Heisenberg Monte Carlo temperature scan with the model's ground state (2 spins and 55 couplings per cell, supercells of some thousands of spins): 25 s on 16 vCPUs (Intel Xeon).", "Together these used 7.3 vCPU-hours."]}}